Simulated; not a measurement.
{"material": "amorphous Si₉₃Ca₇ oxynitride with 51% N", "family": "silicate glasses and oxynitrides", "design": {"base": "Si", "second": "Ca", "second_percent": 7, "third": null, "third_percent": 0, "fourth": null, "fourth_percent": 0, "nitrogen": 51}, "nominal_atomic_percent": {"Ca": 2.76, "N": 30.9, "O": 29.69, "Si": 36.65}, "method": "One cell of this glass, which learned potentials quenched from the melt and DFT then relaxed. One cell's values scatter about the glass's. Springs kept the hot anions from pairing. So fast a quench leaves more disorder than a real glass has, and the composition may really crystallise or unmix. VASP then calculated the cells in r²SCAN+rVV10 at one k-point, without spin. A cell counts as relaxed if no force is over 0.15 eV/Å. A learned potential proposes how the ions follow a strain or a field, and directions in which it slides are pinned. That can leave one cell's modulus a fifth too high. The moduli are Voigt's averages, an upper bound. Neighbours are counted within 1.32 times the cation's usual distance to its three nearest anions, and their means are over the cations. The mean bond length averages each kind of bond's median. The formation energy is from the elements' crystals and molecules, whose runs had their own cutoff and k-meshes, with no correction. The electrons' responses are plain r²SCAN's. The spectrum is of independent electrons on a finer mesh, with the empty bands raised by HSE06's shift. Tauc's line is fitted where α is 30,000 to 200,000 per cm, and no gap is given where it ends well below the cells' lowest transitions. The index is at 633 nm, from ε∞ in a finite field, with that spectrum's dispersion.", "check_against_measurements": {"summary": "Against measurements on dense films and bulk glasses of oxides and oxynitrides, this method's mean error, and its root-mean-square error in a change, were: density 1% low and 5% (45 cases); Young's modulus 18% low and 21% (29 cases); index 1% high and 3% (34 cases); dielectric constant κ 3% low and 37% (76 cases); Tauc gap 13% low and 23% (31 cases, and 1 with no value). Over amorphous materials of all sorts, they were 1% high and 2% for 50 bond lengths, and 1% high and 13% for 53 coordination numbers. No formation energy or thermal conductivity was compared.", "properties": {"density": {"bar": "met", "least_change_taken_as_resolved": "12%"}, "Young's modulus": {"bar": "missed, with an error in a change of 21% (23% among films), against a bar of 11% and 64% for predicting no change", "least_change_taken_as_resolved": "26%"}, "refractive index": {"bar": "missed, with an error in a change of 4.1% among films, against a bar of 3.5% and 19% for predicting no change", "least_change_taken_as_resolved": "7%"}, "dielectric constant κ": {"bar": "missed, with an error in a change of 37% (45% among films), against a bar of 15% and 90% for predicting no change", "least_change_taken_as_resolved": "57%"}, "Tauc gap": {"bar": "missed, with an error in a change of 23%, against a bar of 9% and 39% for predicting no change", "least_change_taken_as_resolved": "26%"}, "mean bond length": {"bar": "missed, with an error in a change of 2.7% among films, against a bar of 2% and 22% for predicting no change", "least_change_taken_as_resolved": "4%"}, "mean coordination number": {"bar": "missed, with an error in a change of 13% (15% among films), against a bar of 10% and 69% for predicting no change", "least_change_taken_as_resolved": "17%"}}}, "atoms_in_the_cell": {"Ca": 3, "N": 32, "O": 31, "Si": 38}, "density_g_per_cm3": 2.891, "youngs_modulus_gpa": 148.904, "mean_coordination": 4.195, "mean_bond_length_angstrom": 1.793, "formation_energy_ev_per_atom": -1.932, "static_dielectric_constant": 7.484, "refractive_index": 1.825, "tauc_gap_ev": 4.605, "bulk_modulus_gpa": 101.619, "shear_modulus_gpa": 59.287, "electronic_dielectric_constant": 3.254, "hse06_gap_between_levels_at_gamma_ev": 3.747, "failures": [], "structure_from_the_learned_potential": {"cubic_cell_side_angstrom": 10.699, "positions_angstrom": {"Ca": [[5.818, 0.208, 6.614], [4.272, 7.903, 6.632], [7.044, 2.241, 1.025]], "N": [[7.407, 0.169, 8.446], [9.561, 7.014, 5.481], [8.095, 5.046, 4.039], [9.064, 8.626, 0.692], [8.485, 4.596, 6.747], [4.945, 0.974, 0.36], [2.404, 1.142, 1.3], [0.208, 8.509, 4.083], [5.785, 4.881, 5.775], [0.19, 4.643, 5.241], [1.314, 3.81, 7.785], [1.886, 2.664, 4.031], [1.154, 6.613, 6.963], [3.346, 9.321, 0.032], [8.688, 0.872, 0.177], [0.386, 8.068, 9.417], [2.943, 4.955, 5.564], [3.079, 2.953, 9.981], [4.142, 4.553, 8.087], [1.378, 7.556, 1.259], [9.258, 10.528, 2.939], [2.165, 0.447, 9.195], [5.008, 5.279, 3.088], [8.676, 8.431, 7.815], [10.042, 6.178, 2.696], [9.362, 2.175, 8.13], [3.107, 7.434, 4.41], [1.896, 5.216, 2.975], [8.363, 4.27, 1.175], [3.631, 9.45, 2.405], [0.325, 9.953, 1.272], [6.62, 7.099, 1.407]], "O": [[5.202, 5.282, 0.036], [3.656, 1.112, 3.811], [0.375, 9.059, 6.815], [8.167, 7.902, 3.404], [2.821, 7.972, 8.563], [10.103, 10.458, 8.909], [8.034, 9.39, 5.315], [1.26, 0.207, 3.658], [6.957, 2.358, 6.48], [2.075, 5.676, 9.43], [4.446, 1.598, 8.206], [0.224, 5.222, 0.602], [7.128, 6.901, 6.205], [7.022, 0.715, 4.43], [9.748, 4.426, 9.282], [2.432, 1.213, 6.374], [6.085, 8.835, 7.41], [10.283, 3.596, 2.927], [5.53, 7.886, 3.757], [3.842, 6.88, 1.411], [3.693, 9.982, 7.749], [6.534, 3.072, 3.785], [6.847, 8.413, 9.856], [5.886, 3.11, 9.698], [4.316, 2.739, 5.78], [8.596, 6.372, 10.254], [6.816, 9.749, 2.619], [8.953, 2.432, 5.25], [0.525, 2.403, 10.07], [4.405, 9.666, 5.213], [6.569, 5.428, 8.424]], "Si": [[10.619, 3.185, 8.768], [4.305, 4.273, 6.361], [2.227, 1.308, 2.971], [0.862, 6.045, 1.86], [0.112, 8.46, 0.43], [6.313, 4.706, 4.101], [3.074, 0.808, 7.786], [4.615, 2.04, 9.819], [5.226, 6.063, 1.489], [6.994, 5.434, 6.868], [10.206, 9.018, 8.239], [9.367, 5.023, 0.032], [4.095, 8.76, 3.942], [7.206, 9.216, 8.482], [9.265, 5.229, 5.37], [7.881, 10.152, 3.835], [8.256, 8.055, 6.235], [0.902, 3.995, 3.787], [1.518, 6.993, 8.652], [9.295, 10.356, 1.142], [0.191, 9.916, 3.031], [9.076, 4.704, 2.614], [7.781, 7.599, 0.179], [6.708, 8.126, 2.729], [8.526, 2.847, 6.835], [3.781, 10.67, 1.079], [2.907, 9.524, 9.154], [1.942, 1.7, 10.428], [1.384, 4.971, 6.424], [9.65, 7.413, 3.725], [0.503, 7.824, 5.758], [5.449, 4.642, 9.274], [2.983, 8.237, 1.309], [7.374, 2.198, 4.865], [8.793, 0.758, 9.158], [2.627, 4.212, 8.894], [3.075, 1.985, 5.071], [3.232, 5.821, 3.958]]}}, "structure_relaxed_by_dft": {"cubic_cell_side_angstrom": 10.698, "positions_angstrom": {"Ca": [[5.814, 0.22, 6.619], [4.272, 7.918, 6.628], [7.033, 2.231, 1.033]], "N": [[7.397, 0.181, 8.455], [9.553, 7.017, 5.494], [8.098, 5.044, 4.041], [9.06, 8.636, 0.665], [8.486, 4.586, 6.747], [4.955, 0.973, 0.364], [2.406, 1.134, 1.294], [0.202, 8.506, 4.092], [5.791, 4.875, 5.78], [0.192, 4.648, 5.239], [1.313, 3.81, 7.786], [1.894, 2.659, 4.023], [1.147, 6.619, 6.96], [3.341, 9.316, 0.036], [8.684, 0.885, 0.186], [0.396, 8.073, 9.411], [2.943, 4.955, 5.566], [3.083, 2.94, 9.978], [4.142, 4.545, 8.087], [1.375, 7.554, 1.263], [9.261, 10.533, 2.946], [2.171, 0.443, 9.195], [5.021, 5.289, 3.086], [8.681, 8.44, 7.819], [10.045, 6.173, 2.709], [9.362, 2.171, 8.13], [3.115, 7.433, 4.401], [1.893, 5.209, 2.973], [8.356, 4.264, 1.176], [3.649, 9.441, 2.402], [0.319, 9.949, 1.283], [6.606, 7.117, 1.4]], "O": [[5.197, 5.287, 0.032], [3.675, 1.116, 3.787], [0.382, 9.079, 6.824], [8.163, 7.886, 3.402], [2.833, 7.966, 8.558], [10.099, 10.466, 8.923], [8.043, 9.391, 5.306], [1.274, 0.2, 3.66], [6.947, 2.358, 6.488], [2.084, 5.675, 9.43], [4.449, 1.595, 8.207], [0.207, 5.236, 0.596], [7.135, 6.886, 6.196], [7.004, 0.71, 4.435], [9.737, 4.425, 9.277], [2.45, 1.2, 6.362], [6.13, 8.837, 7.355], [10.285, 3.589, 2.919], [5.543, 7.908, 3.783], [3.829, 6.868, 1.413], [3.706, 9.976, 7.753], [6.533, 3.073, 3.782], [6.823, 8.413, 9.835], [5.892, 3.109, 9.699], [4.324, 2.736, 5.768], [8.572, 6.37, 10.247], [6.827, 9.75, 2.609], [8.945, 2.417, 5.25], [0.525, 2.415, 10.075], [4.385, 9.681, 5.222], [6.568, 5.429, 8.426]], "Si": [[10.618, 3.186, 8.764], [4.306, 4.271, 6.359], [2.231, 1.307, 2.963], [0.86, 6.042, 1.861], [0.117, 8.463, 0.427], [6.319, 4.714, 4.104], [3.072, 0.805, 7.787], [4.622, 2.036, 9.82], [5.225, 6.064, 1.487], [6.999, 5.426, 6.871], [10.208, 9.029, 8.244], [9.349, 5.022, 0.026], [4.095, 8.767, 3.945], [7.212, 9.226, 8.474], [9.267, 5.227, 5.373], [7.882, 10.159, 3.835], [8.234, 8.065, 6.247], [0.903, 3.987, 3.788], [1.522, 6.992, 8.645], [9.29, 10.361, 1.147], [0.194, 9.916, 3.04], [9.076, 4.697, 2.614], [7.767, 7.612, 0.169], [6.705, 8.127, 2.732], [8.525, 2.84, 6.838], [3.79, 10.662, 1.08], [2.908, 9.517, 9.157], [1.937, 1.694, 10.428], [1.385, 4.975, 6.423], [9.643, 7.404, 3.738], [0.485, 7.833, 5.771], [5.447, 4.642, 9.273], [2.982, 8.232, 1.313], [7.36, 2.193, 4.867], [8.786, 0.765, 9.168], [2.625, 4.206, 8.898], [3.086, 1.977, 5.056], [3.23, 5.821, 3.954]]}}, "run_times": ["melt and quench on the learned potential PET-MAD-S 1.6 (with VASP's single points, to correct its pressure), 6 runs (96 to 104 atoms): 6,716 to 7,611 s each on 4 vCPUs (AMD EPYC).", "r²SCAN+rVV10 relaxation in VASP, 6 runs (96 to 104 atoms): 230 to 406 s each on 16 vCPUs (AMD EPYC, Intel Xeon).", "r²SCAN response to a field in VASP, 4 runs (96 to 104 atoms): 1,003 to 1,874 s each on 16 vCPUs (AMD EPYC, Intel Xeon).", "r²SCAN+rVV10 force constants in VASP, 4 runs (96 to 104 atoms): 605 to 696 s each on 16 vCPUs (AMD EPYC).", "r²SCAN+rVV10 elastic constants in VASP, 6 runs (96 to 104 atoms): 673 to 894 s each on 16 vCPUs (AMD EPYC, Intel Xeon).", "HSE06 levels in VASP, 4 runs (96 to 104 atoms): 147 to 184 s each on 16 vCPUs (AMD EPYC).", "r²SCAN optical spectrum in VASP, 4 runs (96 to 104 atoms): 613 to 1,034 s each on 16 vCPUs (AMD EPYC)."]}